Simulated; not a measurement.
{"series": "Responses to fields and strains: Hf0.5Zr0.5O2 with n Sr on cation sites and 2n Ta on cation sites, in a cell of 32 formula units, stress-free", "what_changes": "the number n", "about": "These values are gathered from the members' own records, and the series may have further members that aren't given here. A pair of members is compared in the methods that have both. The methods disagree on it if two put it in opposite orders, each by more than any stated margin, and it's otherwise too close to tell if one is within that margin. Signs are counted likewise. A percentage is null where the mean size is within the margin. Agreement between methods doesn't show that they're right.", "quantities": [{"quantity": "the polar phase's mean static permittivity", "methods_and_checks": ["DFT, for one domain at 0 K, from structures that the learned potential PET-MAD proposed. Each functional has its own relaxations. Against measurements, the static permittivity of stress-free cells in r²SCAN+rVV10 had errors of −31 to +145% (8 values) in HfO2 and its alloys and −11 to +27% (6 values) in ZrO2 and its alloys."], "members": [{"member": "n = 0 (Hf16Zr16O64)", "r²SCAN+rVV10": 22.9, "r²SCAN": 23.6, "PBEsol": 24.2, "LDA": 22.7, "HSE06": 22.7}, {"member": "n = 1 (Zr15Hf14Ta2SrO64)", "r²SCAN+rVV10": 23.7, "r²SCAN": 24.6, "PBEsol": 25.1, "LDA": 23.4, "HSE06": 23.7}, {"member": "n = 2 (Hf13Zr13Ta4Sr2O64)", "r²SCAN+rVV10": 26.1, "r²SCAN": 27.5, "PBEsol": 27.6, "LDA": 25.6, "HSE06": 26.8}], "agreement": {"margin": 0.3, "all methods": {"on_each_member's_sign": {"agree": 3, "disagree": 0}, "on_each_pair's_order": {"agree": 3, "disagree": 0}}, "r²SCAN against r²SCAN+rVV10": {"on_each_member's_sign": {"agree": 3, "disagree": 0}, "on_each_pair's_order": {"agree": 3, "disagree": 0}, "mean_difference": 1.0, "mean_absolute_difference_as_percent_of_the_mean_size": 4.1, "mean_absolute_difference_in_changes_between_members_as_percent_of_their_mean_size": 21.9}, "PBEsol against r²SCAN+rVV10": {"on_each_member's_sign": {"agree": 3, "disagree": 0}, "on_each_pair's_order": {"agree": 3, "disagree": 0}, "mean_difference": 1.4, "mean_absolute_difference_as_percent_of_the_mean_size": 5.8, "mean_absolute_difference_in_changes_between_members_as_percent_of_their_mean_size": 6.2}, "LDA against r²SCAN+rVV10": {"on_each_member's_sign": {"agree": 3, "disagree": 0}, "on_each_pair's_order": {"agree": 3, "disagree": 0}, "mean_difference": -0.333, "mean_absolute_difference_as_percent_of_the_mean_size": 1.4, "mean_absolute_difference_in_changes_between_members_as_percent_of_their_mean_size": 9.4}, "HSE06 against r²SCAN+rVV10": {"on_each_member's_sign": {"agree": 3, "disagree": 0}, "on_each_pair's_order": {"agree": 3, "disagree": 0}, "mean_difference": 0.167, "mean_absolute_difference_as_percent_of_the_mean_size": 1.2, "mean_absolute_difference_in_changes_between_members_as_percent_of_their_mean_size": 28.1}}}, {"quantity": "the polar phase's e33, in C/m²", "methods_and_checks": ["DFT, for one domain at 0 K, from structures that the learned potential PET-MAD proposed. Each functional has its own relaxations. Signs are for an axis along the polarisation, as counted from the fluorite structure. This quantity wasn't checked against measurements in HfO2 or ZrO2."], "members": [{"member": "n = 0 (Hf16Zr16O64)", "r²SCAN+rVV10": -1.52, "r²SCAN": -1.37, "PBEsol": -1.44, "LDA": -1.61, "HSE06": -1.35}, {"member": "n = 1 (Zr15Hf14Ta2SrO64)", "r²SCAN+rVV10": -1.51, "r²SCAN": -1.37, "PBEsol": -1.42, "LDA": -1.61, "HSE06": -1.35}, {"member": "n = 2 (Hf13Zr13Ta4Sr2O64)", "r²SCAN+rVV10": -1.23, "r²SCAN": -1.22, "PBEsol": -1.12, "LDA": -1.22, "HSE06": -1.34}], "agreement": {"margin": 0.015, "all methods": {"on_each_member's_sign": {"agree": 3, "disagree": 0}, "on_each_pair's_order": {"agree": 0, "disagree": 0, "too_close_to_tell": 3}}, "r²SCAN against r²SCAN+rVV10": {"on_each_member's_sign": {"agree": 3, "disagree": 0}, "on_each_pair's_order": {"agree": 2, "disagree": 0, "too_close_to_tell": 1}, "mean_difference": 0.1, "mean_absolute_difference_as_percent_of_the_mean_size": 7.0, "mean_absolute_difference_in_changes_between_members_as_percent_of_their_mean_size": 48.3}, "PBEsol against r²SCAN+rVV10": {"on_each_member's_sign": {"agree": 3, "disagree": 0}, "on_each_pair's_order": {"agree": 2, "disagree": 0, "too_close_to_tell": 1}, "mean_difference": 0.0933, "mean_absolute_difference_as_percent_of_the_mean_size": 6.6, "mean_absolute_difference_in_changes_between_members_as_percent_of_their_mean_size": 10.3}, "LDA against r²SCAN+rVV10": {"on_each_member's_sign": {"agree": 3, "disagree": 0}, "on_each_pair's_order": {"agree": 2, "disagree": 0, "too_close_to_tell": 1}, "mean_difference": -0.06, "mean_absolute_difference_as_percent_of_the_mean_size": 4.7, "mean_absolute_difference_in_changes_between_members_as_percent_of_their_mean_size": 37.9}, "HSE06 against r²SCAN+rVV10": {"on_each_member's_sign": {"agree": 3, "disagree": 0}, "on_each_pair's_order": {"agree": 0, "disagree": 0, "too_close_to_tell": 3}, "mean_difference": 0.0733, "mean_absolute_difference_as_percent_of_the_mean_size": 10.3, "mean_absolute_difference_in_changes_between_members_as_percent_of_their_mean_size": 96.6}}}, {"quantity": "the polar phase's d33 with its plane clamped, in pm/V", "methods_and_checks": ["DFT, for one domain at 0 K, from structures that the learned potential PET-MAD proposed. Each functional has its own relaxations. Signs are for an axis along the polarisation, as counted from the fluorite structure. This quantity wasn't checked against measurements in HfO2 or ZrO2."], "members": [{"member": "n = 0 (Hf16Zr16O64)", "r²SCAN+rVV10": -3.88, "r²SCAN": -3.48, "PBEsol": -3.82, "LDA": -4.16, "HSE06": -3.32}, {"member": "n = 1 (Zr15Hf14Ta2SrO64)", "r²SCAN+rVV10": -4.08, "r²SCAN": -3.65, "PBEsol": -3.95, "LDA": -4.37, "HSE06": -3.49}, {"member": "n = 2 (Hf13Zr13Ta4Sr2O64)", "r²SCAN+rVV10": -3.17, "r²SCAN": -3.19, "PBEsol": -3.02, "LDA": -3.13, "HSE06": -3.47}], "agreement": {"margin": 0.05, "all methods": {"on_each_member's_sign": {"agree": 3, "disagree": 0}, "on_each_pair's_order": {"agree": 1, "disagree": 1, "too_close_to_tell": 1}}, "r²SCAN against r²SCAN+rVV10": {"on_each_member's_sign": {"agree": 3, "disagree": 0}, "on_each_pair's_order": {"agree": 3, "disagree": 0}, "mean_difference": 0.27, "mean_absolute_difference_as_percent_of_the_mean_size": 7.6, "mean_absolute_difference_in_changes_between_members_as_percent_of_their_mean_size": 49.5}, "PBEsol against r²SCAN+rVV10": {"on_each_member's_sign": {"agree": 3, "disagree": 0}, "on_each_pair's_order": {"agree": 3, "disagree": 0}, "mean_difference": 0.113, "mean_absolute_difference_as_percent_of_the_mean_size": 3.1, "mean_absolute_difference_in_changes_between_members_as_percent_of_their_mean_size": 9.9}, "LDA against r²SCAN+rVV10": {"on_each_member's_sign": {"agree": 3, "disagree": 0}, "on_each_pair's_order": {"agree": 3, "disagree": 0}, "mean_difference": -0.177, "mean_absolute_difference_as_percent_of_the_mean_size": 5.5, "mean_absolute_difference_in_changes_between_members_as_percent_of_their_mean_size": 36.3}, "HSE06 against r²SCAN+rVV10": {"on_each_member's_sign": {"agree": 3, "disagree": 0}, "on_each_pair's_order": {"agree": 1, "disagree": 1, "too_close_to_tell": 1}, "mean_difference": 0.283, "mean_absolute_difference_as_percent_of_the_mean_size": 13.0, "mean_absolute_difference_in_changes_between_members_as_percent_of_their_mean_size": 97.8}}}, {"quantity": "the tetragonal phase's mean static permittivity", "methods_and_checks": ["DFT, for one domain at 0 K, from structures that the learned potential PET-MAD proposed. Each functional has its own relaxations. Against measurements, the static permittivity of stress-free cells in r²SCAN+rVV10 had errors of −31 to +145% (8 values) in HfO2 and its alloys and −11 to +27% (6 values) in ZrO2 and its alloys."], "members": [{"member": "n = 0 (Hf16Zr16O64)", "r²SCAN+rVV10": 60.2, "r²SCAN": 77.3, "PBEsol": 63.4, "LDA": 46.2, "HSE06": 62.9}, {"member": "n = 1 (Zr15Hf14Ta2SrO64)", "note": "In every method the tetragonal cell has distorted with the cell's own period, and only 38 to 41% of the Hf and Zr that could have eight bonds keep them. That can halve its permittivity.", "r²SCAN+rVV10": 30.9, "r²SCAN": 32.6, "PBEsol": 33.8, "LDA": 36.2, "HSE06": 31.5}, {"member": "n = 2 (Hf13Zr13Ta4Sr2O64)", "note": "In every method the tetragonal cell has distorted with the cell's own period, and only 38 to 42% of the Hf and Zr that could have eight bonds keep them. That can halve its permittivity.", "r²SCAN+rVV10": 29.5, "r²SCAN": 31.1, "PBEsol": 32.1, "LDA": 30.0, "HSE06": 31.1}], "agreement": {"margin": 0.5, "all methods": {"on_each_member's_sign": {"agree": 3, "disagree": 0}, "on_each_pair's_order": {"agree": 2, "disagree": 0, "too_close_to_tell": 1}}, "r²SCAN against r²SCAN+rVV10": {"on_each_member's_sign": {"agree": 3, "disagree": 0}, "on_each_pair's_order": {"agree": 3, "disagree": 0}, "mean_difference": 6.8, "mean_absolute_difference_as_percent_of_the_mean_size": 16.9, "mean_absolute_difference_in_changes_between_members_as_percent_of_their_mean_size": 50.5}, "PBEsol against r²SCAN+rVV10": {"on_each_member's_sign": {"agree": 3, "disagree": 0}, "on_each_pair's_order": {"agree": 3, "disagree": 0}, "mean_difference": 2.9, "mean_absolute_difference_as_percent_of_the_mean_size": 7.2, "mean_absolute_difference_in_changes_between_members_as_percent_of_their_mean_size": 2.0}, "LDA against r²SCAN+rVV10": {"on_each_member's_sign": {"agree": 3, "disagree": 0}, "on_each_pair's_order": {"agree": 3, "disagree": 0}, "mean_difference": -2.73, "mean_absolute_difference_as_percent_of_the_mean_size": 16.4, "mean_absolute_difference_in_changes_between_members_as_percent_of_their_mean_size": 62.9}, "HSE06 against r²SCAN+rVV10": {"on_each_member's_sign": {"agree": 3, "disagree": 0}, "on_each_pair's_order": {"agree": 2, "disagree": 0, "too_close_to_tell": 1}, "mean_difference": 1.63, "mean_absolute_difference_as_percent_of_the_mean_size": 4.1, "mean_absolute_difference_in_changes_between_members_as_percent_of_their_mean_size": 6.8}}}, {"quantity": "the monoclinic phase's mean static permittivity", "methods_and_checks": ["DFT, for one domain at 0 K, from structures that the learned potential PET-MAD proposed. Each functional has its own relaxations. Against measurements, the static permittivity of stress-free cells in r²SCAN+rVV10 had errors of −31 to +145% (8 values) in HfO2 and its alloys and −11 to +27% (6 values) in ZrO2 and its alloys."], "members": [{"member": "n = 0 (Hf16Zr16O64)", "r²SCAN+rVV10": 18.5, "r²SCAN": 18.8, "PBEsol": 19.4, "LDA": 18.5, "HSE06": 18.1}, {"member": "n = 1 (Zr15Hf14Ta2SrO64)", "r²SCAN+rVV10": 19.2, "r²SCAN": 19.7, "PBEsol": 20.2, "LDA": 19.1, "HSE06": 18.9}, {"member": "n = 2 (Hf13Zr13Ta4Sr2O64)", "r²SCAN+rVV10": 19.8, "r²SCAN": 20.5, "PBEsol": 20.8, "LDA": 19.5, "HSE06": 20.0}], "agreement": {"margin": 0.2, "all methods": {"on_each_member's_sign": {"agree": 3, "disagree": 0}, "on_each_pair's_order": {"agree": 3, "disagree": 0}}, "r²SCAN against r²SCAN+rVV10": {"on_each_member's_sign": {"agree": 3, "disagree": 0}, "on_each_pair's_order": {"agree": 3, "disagree": 0}, "mean_difference": 0.5, "mean_absolute_difference_as_percent_of_the_mean_size": 2.6, "mean_absolute_difference_in_changes_between_members_as_percent_of_their_mean_size": 30.8}, "PBEsol against r²SCAN+rVV10": {"on_each_member's_sign": {"agree": 3, "disagree": 0}, "on_each_pair's_order": {"agree": 3, "disagree": 0}, "mean_difference": 0.967, "mean_absolute_difference_as_percent_of_the_mean_size": 5.0, "mean_absolute_difference_in_changes_between_members_as_percent_of_their_mean_size": 7.7}, "LDA against r²SCAN+rVV10": {"on_each_member's_sign": {"agree": 3, "disagree": 0}, "on_each_pair's_order": {"agree": 3, "disagree": 0}, "mean_difference": -0.133, "mean_absolute_difference_as_percent_of_the_mean_size": 0.7, "mean_absolute_difference_in_changes_between_members_as_percent_of_their_mean_size": 23.1}, "HSE06 against r²SCAN+rVV10": {"on_each_member's_sign": {"agree": 3, "disagree": 0}, "on_each_pair's_order": {"agree": 3, "disagree": 0}, "mean_difference": -0.167, "mean_absolute_difference_as_percent_of_the_mean_size": 1.6, "mean_absolute_difference_in_changes_between_members_as_percent_of_their_mean_size": 46.2}}}]}